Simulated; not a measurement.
{"formula": "SnF4", "space_group": "I4/mmm", "property": "relaxed structure and ground state", "method": {"name": "rev-vdW-DF2", "program": "VASP 6.6.1", "in_general": "The crystal is relaxed with density functional theory in VASP, a plane-wave PAW code, using rev-vdW-DF2, a nonlocal van der Waals functional, with spin. DFT starts from a learned potential's guess (PET-MAD or PET-OMat) where that lies near the starting structure, and from the starting structure too where the guess goes far. A few collinear magnetic orders are tried wherever a moment survives, and the relaxation keeps the starting symmetry unless such an order lowers it. All this is at 0 K, for perfectly ordered crystals, without zero-point energy, spin–orbit coupling or a Hubbard U. VASP gives the energies, forces and stresses, and our own optimiser moves the atoms and the cell, with the stress corrected for the finite cutoff."}, "structure": {"cell": {"a": 4.122, "c": 7.963}, "sites": [["Sn", "2a", 0, 0, 0], ["F", "4c", 0, 0.5, 0], ["F", "4e", 0, 0, 0.2389]], "relaxed_in": "rev-vdW-DF2", "starting_structure": "a measured one from the Crystallography Open Database", "before_relaxation": {"space_group": "I4/mmm", "cell": {"a": 4.05, "c": 7.93}, "sites": [["Sn", "2a", 0, 0, 0], ["F", "4c", 0, 0.5, 0], ["F", "4e", 0, 0, 0.237]]}}, "values": {"volume_Å3_per_atom": 13.53, "density_g_per_cm3": 4.78, "formation_energy_eV_per_atom": -2.446, "band_gap_eV": 3.18, "least_direct_gap_eV": 3.39, "magnetic_order": "none"}, "measured": ["Measured at an unlisted temperature: a = 4.050 Å and c = 7.930 Å (Naturwissenschaften 49, 254, 1962; COD 1528582). The relaxed volume is 4.0% larger. In the measured cell, the relaxed fractional coordinates put every atom within 0.02 Å of its measured place."], "notes_on_the_results": {"notes": ["Relaxed SnF₄: space group I4/mmm, 5 atoms in the primitive cell, 13.53 Å³ per atom, 4.78 g/cm³", "Neighbours: Sn has 6 F (2 at 1.90 and 4 at 2.06 Å) [SnF₆ octahedron]. F1 has 2 Sn at 2.06 Å (180° apart). F2 has 1 Sn at 1.90 Å.", "The strongest bonds, judged by their lengths, form layers, and the shortest contact between those is F–F at 2.92 Å.", "Formation energy: −2.446 eV per atom, from grey Sn (space group Fd-3m) and F₂ molecules.", "Magnetism: no moments survive from a start with parallel spins.", "Band gap (rev-vdW-DF2): 3.18 eV, indirect, from the zone-boundary point k = (0.5, 0.5, 0) to Γ. The least direct gap is 3.39 eV, at Γ. Here k is in the reciprocal axes of the conventional cell."]}, "run_times": {"this_calculation": ["VASP, rev-vdW-DF2 single point (5 atoms, 75 k-points, spin-polarised, light settings): 23 s on 16 vCPUs (Intel Xeon).", "The learned potential PET-OMat, finite-difference Hessian to precondition DFT's relaxation, 2 runs (5 atoms): 7 to 9 s each on 4 vCPUs.", "VASP, rev-vdW-DF2 relaxation, 2 runs (5 atoms, 3 steps): 45 s (75 k-points) and 79 s (7×7×7 k-mesh) on 16 vCPUs (Intel Xeon).", "VASP, rev-vdW-DF2 single point with band energies (5 atoms, 128 k-points, bands at 98 k-points): 32 s on 16 vCPUs (AMD EPYC).", "Together these used 49 vCPU-minutes."]}}